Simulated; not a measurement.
{"formula": "BaCu4S4", "space_group": "I4/m", "property": "band gap", "method": {"name": "HSE06, without phonons or spin–orbit coupling", "program": "dft", "known_error": "In our tests HSE06 closed several narrow gaps, of up to 0.3 eV, and an optical one of 0.75 eV. A zero can also be false where the real crystal has a lower symmetry."}, "notes": ["The calculation keeps the crystal's symmetry, so it could miss a gap that needs orbitals or charges to order, or atoms to pair."], "values": {"band_gap_eV": 0.0}, "structure": {"cell": {"a": 9.415, "c": 3.827}, "sites": [["Ba", "2a", 0, 0, 0], ["Cu", "8h", 0.189, 0.3473, 0], ["S", "8h", 0.2308, 0.5843, 0]], "relaxed_in": "r²SCAN", "starting_structure": "a calculated one from the Alexandria database"}, "ground_state": {"method": "r²SCAN", "program": "dft", "energy_above_hull_meV_per_atom": 14, "band_gap_eV": 0.0, "magnetic_order": "none"}, "run_times": {"this_property": ["HSE06 single point with band energies (9 atoms, 81 k-points, bands at 8 k-points): 63 s on 16 vCPUs (AMD EPYC).", "HSE06 single point (9 atoms, 81 k-points): 32 s on 16 vCPUs (Intel Xeon).", "Together these used 25 vCPU-minutes."]}}